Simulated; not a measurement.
{"formula": "Ta2Rh2GaSb", "space_group": "I-42d", "property": "spin–orbit splittings at the band edges", "method": {"name": "r²SCAN with spin–orbit coupling", "program": "dft", "known_error": "In our tests on 11 semiconductors with no atom heavier than tellurium, r²SCAN's split-off energies were typically 5% under the measured ones (in Carrier and Wei, arXiv:cond-mat/0403409), while its gaps are usually too narrow, and its spin splittings have had only one test against measurement (Sakano et al., arXiv:1205.3005)."}, "notes": ["The bands, and so the gap, were made self-consistent with spin–orbit coupling, with no atom moved.", "Coordinates of k are in the reciprocal axes of the conventional cell.", "The remaining notes are on the crystal's structure and ground state.", "In an intermetallic compound, boride, carbide or silicide of a transition metal, the gap in r²SCAN can be too wide as well as too narrow."], "structure": {"cell": {"a": 6.063, "c": 12.086}, "sites": [["Ta", "8c", 0, 0, 0.244], ["Rh", "8d", 0.2476, 0.25, 0.125], ["Ga", "4a", 0, 0, 0], ["Sb", "4b", 0, 0, 0.5]], "relaxed_in": "r²SCAN", "starting_structure": "a calculated one from the Open Quantum Materials Database"}, "values": {"r²SCAN_gap_without_the_coupling_eV": 0.92, "r²SCAN_gap_with_the_coupling_eV": 0.88, "valence_top_at": "near k = (0.02, 0, 0.02)", "conduction_bottom_at": "Γ", "valence_spin_splitting_meV": 10, "valence_spin_splitting_coefficient_α_eV_Å": 0.23, "conduction_spin_splitting_meV": 0, "conduction_spin_splitting_coefficient_α_eV_Å": 0.1}, "ground_state": {"method": "r²SCAN", "program": "dft", "energy_above_hull_meV_per_atom": 21, "magnetic_order": "none"}, "notes_on_the_results": {"notes": ["Without the coupling, neither edge is a threefold level that lies clear of the other bands, so no split-off energy is given.", "Spins at the valence edge: the band's two branches lie 9.8 meV apart. The edge lies 0.024 Å⁻¹ from Γ, where time reversal makes them meet, and 1.1 meV higher than the band there. Near Γ they part by 2αk, with a linear coefficient α of 0.23 eV Å across [0 0 1] and next to nothing along it. The two branches carry next to no spin.", "Spins at the conduction edge: the band's two branches lie within 1 meV of each other. Near Γ they part by 2αk, with a linear coefficient α of 0.10 eV Å across [0 0 1] and next to nothing along it. The spins turn the opposite way to k as k goes round the point, in Dresselhaus's pattern. Their component along any one axis makes up at most 50% of their squared length, with each direction of k weighted by its splitting squared. Rashba's pattern makes up 0% of the spins' squared length, with the same weights."]}, "run_times": {"this_property": ["r²SCAN+SOC single point with band energies (12 atoms, 75 k-points, with a search for the band edges over many further k-points): 59 s on 16 vCPUs (AMD EPYC)."]}}